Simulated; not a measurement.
{"material": "amorphous Si₈₂Ge₁₀Ca₈ oxide", "nominal_atomic_percent": {"Ca": 2.74, "Ge": 3.42, "O": 65.75, "Si": 28.08}, "how_its_cells_were_made": "The learned potential PET-MAD-S 1.6 cooled 6 melts of about 100 atoms (starting temperature 3900 to 4400 K) at 87 to 96 K/ps, with its pressure corrected to DFT's, to 45% of their starting temperature, and then to 300 K in a few ps. VASP, in r²SCAN+rVV10 without spin, then relaxed each glass's atoms and volume at 0 K. Springs kept the hot anions from pairing. So fast a quench leaves more disorder than a real glass has, and the composition may really crystallise or unmix.", "cell": "Number 4 of 6. One cell's values scatter about the glass's.", "atoms_in_the_cell": {"Ca": 3, "Ge": 4, "O": 67, "Si": 28}, "structure": {"method": "A learned potential's quench, last relaxed in r²SCAN+rVV10 by our DFT code.", "cubic_cell_side_angstrom": 11.383, "positions_angstrom": {"Ca": [[4.56, 9.78, 9.89], [11.18, 6.51, 8.4], [3.65, 6.94, 10.84]], "Ge": [[0.89, 1.01, 3.18], [5.84, 1.16, 4.34], [11.09, 4.86, 2.82], [0.24, 10.26, 1.11]], "O": [[2.91, 9.01, 0.12], [7.44, 10.45, 1.03], [8.71, 4.3, 5.22], [0.56, 2.74, 8.98], [3.97, 10.46, 7.31], [1.35, 10.3, 6.75], [5.85, 3.33, 1.41], [9.72, 3.15, 0.45], [0.26, 1.68, 6.53], [5.5, 8.72, 0.27], [10.61, 5.78, 4.22], [9.14, 1.77, 5.9], [4.66, 7.55, 8.87], [6.37, 9.98, 7.55], [8.22, 0.28, 8.47], [7.96, 7.85, 0.3], [4.71, 4.25, 5.94], [3.63, 5.39, 3.78], [4.9, 2.59, 8.12], [10.46, 5.53, 1.33], [5.58, 6.63, 5.05], [2.54, 0.28, 3.36], [7.22, 2.19, 4.32], [6.08, 4.52, 3.72], [5.78, 11.19, 3.23], [0.3, 9.73, 10.85], [0.53, 0.59, 1.51], [5.61, 5.08, 8.19], [7.02, 3.23, 6.79], [1.25, 9.25, 2.14], [1.75, 2.55, 3.41], [3.56, 2.1, 1.55], [1.45, 7.36, 9.81], [2.9, 7.1, 1.82], [8.82, 1.21, 2.04], [6.68, 5.84, 1.54], [4.43, 2.13, 4.04], [8.2, 3.84, 2.38], [6.89, 2.17, 9.86], [3.6, 4.75, 1.13], [11.35, 8.93, 8.43], [4.96, 9.6, 5.14], [10.23, 10.76, 6.37], [7.26, 7.01, 8.07], [3.88, 9.33, 2.71], [10.58, 3.16, 2.91], [9.91, 10.24, 1.38], [2.32, 9.89, 9.12], [6.15, 6.23, 10.41], [4.83, 0.51, 9.81], [8.92, 0.67, 10.9], [8.47, 5.37, 11.02], [7.38, 8.38, 5.72], [8.75, 9.07, 7.85], [8.08, 6.56, 4.07], [10.94, 0.62, 4.2], [7.22, 9.68, 9.95], [9.31, 6.78, 6.39], [9.34, 2.62, 9.07], [6.35, 8.52, 3.29], [4.47, 3.07, 10.61], [1.38, 5.09, 2.59], [11.32, 0.16, 8.59], [10.77, 4.75, 10.1], [10.59, 4.58, 7.59], [2.33, 1.0, 8.04], [5.77, 0.57, 5.98]], "Si": [[2.76, 8.76, 1.68], [9.19, 5.82, 5.02], [8.33, 1.47, 9.61], [6.7, 4.39, 2.26], [2.51, 10.79, 7.77], [8.02, 2.89, 5.58], [7.31, 6.37, 0.15], [9.87, 4.72, 0.06], [8.78, 11.34, 0.97], [6.82, 7.51, 4.47], [7.68, 10.15, 8.49], [0.78, 1.46, 8.06], [2.87, 5.58, 2.37], [1.14, 8.92, 9.74], [11.27, 10.29, 7.52], [4.35, 3.29, 0.8], [5.26, 1.99, 9.61], [3.18, 1.77, 3.1], [10.47, 0.89, 5.74], [4.97, 5.18, 4.66], [5.56, 3.78, 7.26], [9.3, 2.74, 1.96], [5.31, 10.48, 6.45], [5.88, 6.54, 8.81], [7.0, 9.17, 0.13], [5.21, 9.67, 3.53], [8.16, 7.81, 7.01], [10.59, 3.64, 8.84]]}}, "density": {"method": "The volume that VASP's r²SCAN+rVV10 gave after the learned potential's quench.", "known_error": "It was 4% from the measured density (root mean square) in 45 oxide glasses and dense films.", "g_per_cm3": 2.55}, "thermal_conductivity": {"method": "Calculated by the harmonic theory of Allen and Feldman, in r²SCAN+rVV10 without spin, by our plane-wave PAW DFT code. That relaxed the cell's atoms again at its volume, to 0.003 eV/Å, and found its force constants by perturbation theory, at 500 eV and Γ. They were interpolated to 4×4×4 wavevectors, with the long-ranged forces of the Born charges. A mode's diffusivity sums its couplings to the others by the heat flux, and we gave that sum's delta function a Gaussian's standard deviation of 1.4 meV, which is four spacings of the lower half of the modes. The modes have Bose–Einstein statistics, and the structure is frozen at every temperature. Anharmonicity, the long free paths of sound waves, any electrons' heat and a film's interfaces are left out.", "known_error": "It usually reads low, and it failed its check on films. For about 55 bulk oxide glasses at room temperature, it gave a median 0.8 of the measured value, and 0.65 to 1.1 for eight in ten. About a quarter of those were measured as diffusivities, which we multiplied by our own heat capacities. For 19 oxide and nitride films the median was 0.8 too, but that range was 0.5 to 1.6, and it predicted the changes between one laboratory's films no better than assuming none. In–Zn and In–Ga–Zn oxides read 0.45 to 0.75, and no oxide of Hf or Zr could be checked. Other temperatures are nearly unchecked, and the cold values can be much lower still, as Si₃N₄'s was at 100 K.", "at_300_k_w_per_m_k": 0.805, "along_x_y_and_z_at_300_k_w_per_m_k": [0.72, 0.895, 0.801], "by_temperature_w_per_m_k": {"100 K": 0.43, "150 K": 0.58, "200 K": 0.68, "250 K": 0.752, "300 K": 0.805, "400 K": 0.879, "500 K": 0.927, "600 K": 0.958}}, "dielectric_response": {"method": "Perturbation theory in r²SCAN+rVV10 by our DFT code, on a shifted 2×2×2 mesh, with the ions' part from the harmonic modes at Γ. One soft mode can dominate that part in a cell.", "known_error": "These weren't themselves checked against measurements. In 356 oxide cells both constants were a median 2% above those of a method in VASP, whose static constant erred by about 25% against measured oxides. That one was 1.6 to 1.8 times too high for five of nine films with much La or Zr, and only 0.4 to 0.6 of the four highest measured constants, those of Nb₂O₅, SrTa₂O₆, LaLuO₃ and a bismuth borate.", "electronic_dielectric_constant": 2.31, "static_dielectric_constant": 5.25, "mean_born_charges_e": {"Ca": 2.33, "Ge": 3.19, "O": -1.64, "Si": 3.21}}, "run_times": ["r²SCAN+rVV10 relaxation, perturbation theory with a field and Allen–Feldman sums in our DFT code (102 atoms): 506 s on 16 vCPUs (AMD EPYC)."]}